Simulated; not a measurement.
{"formula": "KCdPuBr6", "space_group": "P-31c", "property": "electric field gradients and quadrupole couplings", "method": {"name": "r²SCAN+U (U = 1 eV on Pu)", "program": "dft", "known_error": "In our tests on 74 crystals, none a known magnet or with a U, 83 quadrupole couplings lay typically 10% from the measured ones, but small ones can be far off, and in four salts with nearly degenerate d orbitals Fe's Mössbauer splittings were mostly 1.6 to 3 times too large."}, "notes": ["The gradients are for atoms at rest. Vzz is the tensor's principal value of largest size. A coupling is the size of eQVzz/h, for the isotope's tabulated quadrupole moment Q (Stone, IAEA, INDC(NDS)-0833, 2021).", "Spin–orbit coupling is left out, which can move the gradients at and beside Pu. In our tests it moved some heavy elements' by next to nothing, and Bi's in Bi₂Se₃ by over half.", "The remaining notes are on the crystal's structure and ground state.", "With spin–orbit coupling a gap in r²SCAN+U is usually too narrow, so it needn't be nearer the real one than the gap without.", "r²SCAN+U can choose the wrong magnetic order, or give one to a crystal that really has none."], "caution": "Some of these results are doubtful; see the notes after them.", "structure": {"cell": {"a": 7.335, "c": 14.202}, "sites": [["K", "2b", 0, 0, 0], ["Cd", "2c", "1/3", "2/3", 0.25], ["Pu", "2d", "2/3", "1/3", 0.25], ["Br", "12i", 0.0106, 0.3705, 0.1359]], "relaxed_in": "r²SCAN+U (U = 1 eV on Pu)", "starting_structure": "a calculated one from the Alexandria database"}, "values": {"sites": {"K": {"Vzz_1e21_V_per_m2": -0.27, "asymmetry": 0.35, "isotope": "39K", "quadrupole_coupling_size_MHz": 0.387, "highest_NQR_line_MHz": 0.197}, "Cd": {"Vzz_1e21_V_per_m2": -0.32, "asymmetry": 0.85}, "Pu": {"Vzz_1e21_V_per_m2": null}, "Br": {"Vzz_1e21_V_per_m2": -13.0, "asymmetry": 0.55, "Vzz_axis": "at 89° to its shortest bond (to Cd)", "isotope": "79Br", "quadrupole_coupling_size_MHz": 97.3, "highest_NQR_line_MHz": 51.0}}}, "ground_state": {"method": "r²SCAN+U", "program": "dft", "energy_above_hull_meV_per_atom": 23, "magnetic_order": "ferromagnetic", "kind_of_order_is_decided_in_this_method": false}, "notes_on_the_results": {"notes": ["In 10²¹ V/m², Vzz comes out as +8.28 (asymmetry 0.34) at Pu. That isn't given as a value, since the f shell may be partly filled, and this calculation can't be relied on for which of its orbitals are filled.", "By Löwdin's projections, Br's p orbital along the axis of Vzz holds 1.89 electrons, and the two across it 1.80 each on average. These counts move charge from anions to cations, so they compare only between sites with like neighbours, and to about 0.03 electron. In our tests an imbalance of under 0.2 electron followed the gradient poorly.", "The gradients are those of the magnetic state, whose order, uneven filling of the orbitals or slight distortion can give a site a gradient or an asymmetry that the structure's symmetry forbids. Where it makes a site's atoms differ, the largest is given. Vzz runs from −13.0 to −11.9 at Br. An NQR line leaves out the hyperfine field of that order, which would split it.", "Where the asymmetry is near 1, Vzz's sign and axis say little.", "The remaining notes are on the crystal's structure and ground state.", "The ground state's moments on plutonium are the spins alone, without the orbital moments that spin–orbit coupling brings. The real moments on plutonium, and their order, may be quite different, or they may vanish.", "The magnetic order is undecided, since the lowest states are too close to rank with confidence. The spins lie 7.3 Å or more apart and hardly couple, so they would be paramagnetic at all but the lowest temperatures.", "An order of the f orbitals strains the crystal by up to 0.2% and shifts atoms by up to 0.02 Å, which is averaged out in the structure that is given.", "The electrons with a U may settle in several states, and this is the lowest that a search found in this cell."]}, "run_times": {"this_property": ["r²SCAN+U single point with electric field gradients (18 atoms, 60 k-points, spin-polarised): 1.8 min on 16 vCPUs (Intel Xeon).", "r²SCAN+U single point (18 atoms, 60 k-points, spin-polarised): 2.0 min on 16 vCPUs (Intel Xeon).", "Together these used 61 vCPU-minutes."]}}